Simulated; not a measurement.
{"formula": "NbVW2", "space_group": "Immm", "property": "orbital make-up of the electronic states", "method": {"name": "r²SCAN, with Löwdin's projections of the states", "program": "our DFT code", "known_error": "In our tests on 61 crystals, our DFT code and VASP agreed within 0.05 eV on a centre and 1 point on a share nine times in ten, but another choice of orbitals often changes a share by 10 to 60% of itself, and typically moves a centre by 0.1 eV, or by 0.3 for an early metal's d and 0.7 for a metal's p."}, "notes": ["Our DFT code projects the states on free atoms' orbitals, made orthogonal by Löwdin's method, and our own script averages over energy, so counts and shares are approximate.", "A shell's centre is the mean energy of the middle 80% of its filled states, over all its element's atoms, and its marks are the means around their 10% and 90% points. Its count includes its share of the bonds, so a formally empty shell has one too.", "Energies are from the Fermi level, and states are counted down to −17 eV. A shell may have gaps between its marks, so its centre is a mean and needn't be a level. Weight in a distant band can pull a mark far out, and the centre too.", "Densities of states are of both spins, and are converged to about 5%, except beside narrow peaks and in dips. Those at the Fermi level are averaged over about 0.1 eV, so beside a steep edge they take in its tail.", "The rest of the states lies in shells that aren't named, such as most elements' outer s, or in no orbital, as between the atoms. Most metals' empty p shells aren't projected on, so their neighbours' counts and shares take in part of that weight.", "These states are calculated without spin–orbit coupling, which would split W 5d."], "values": {"filled_shells": {"Nb 4d": {"electrons_per_atom": 4.3, "centre_eV": -2.07, "lower_mark_eV": -4.2, "upper_mark_eV": -0.4}, "V 3d": {"electrons_per_atom": 3.9, "centre_eV": -1.38, "lower_mark_eV": -3.5, "upper_mark_eV": -0.2}, "W 5d": {"electrons_per_atom": 5.0, "centre_eV": -2.31, "lower_mark_eV": -4.2, "upper_mark_eV": -0.7}}, "states_at_the_fermi_level_per_eV_per_atom": 0.79, "mean_states_per_eV_per_atom_in_ranges_from_the_fermi_level": {"−1.5 to 0 eV": 1.29, "−0.3 to 0 eV": 1.11, "0 to 0.3 eV": 0.57, "0 to 1.5 eV": 0.5}, "shares_at_the_fermi_level_percent": {"V 3d": 36, "W 5d": 28, "Nb 4d": 21, "the rest": 15}, "states_at_the_fermi_level_per_eV_per_atom_of_its_element": {"Nb 4d": 0.65, "V 3d": 1.13, "W 5d": 0.44}}, "structure": {"cell": {"a": 3.145, "b": 4.497, "c": 8.877}, "sites": [["Nb", "2a", 0, 0, 0], ["V", "2c", 0.5, 0.5, 0], ["W", "4j", 0.5, 0, 0.2537]], "relaxed_in": "r²SCAN", "starting_structure": "a calculated one, made by putting other elements into a structure from the Materials Project or the Crystallography Open Database and relaxing it with the learned potential PET-OMat"}, "ground_state": {"method": "r²SCAN", "program": "our DFT code", "energy_above_hull_meV_per_atom": 45, "magnetic_order": "none"}, "notes_on_the_results": {"notes": ["Within 1.5 eV of the Fermi level the density of states, per eV and atom and averaged over about 0.1 eV, is highest (1.45) at −0.85 eV. It stays above half of that from −2.63 to +0.03 eV, which reaches beyond those 1.5 eV. Within 1.5 eV of the Fermi level it is lowest (0.39) at +0.55 eV."]}, "run_times": {"this_property": ["Our DFT code, r²SCAN single point with density of states (4 atoms, 12×12×12 k-mesh, 22×22×22 k-mesh for the density of states): 28 s on 16 vCPUs (Intel Xeon)."]}}